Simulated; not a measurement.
{"formula": "Rb4CaCd3F12", "space_group": "Im-3m", "property": "band gap under pressure", "method": {"name": "r²SCAN, from cells of slightly less and more volume with the shape and atoms relaxed, at 0 K", "program": "dft", "known_error": "In our tests of r²SCAN on nine mostly stiff crystals without moments, the gap's dE/d ln V was on average 1.0 eV from the measured one and its dE/dP 7 meV per GPa, though a soft crystal's error per GPa can be many times that."}, "notes": ["The remaining notes are on the crystal's structure and ground state.", "The gap of a halide in r²SCAN is typically 25 to 35% too narrow, by our tests."], "structure": {"cell": {"a": 8.847}, "sites": [["Rb", "8c", 0.25, 0.25, 0.25], ["Ca", "2a", 0, 0, 0], ["Cd", "6b", 0, 0.5, 0.5], ["F", "12d", 0.25, 0, 0.5], ["F", "12e", 0.2506, 0, 0]], "relaxed_in": "r²SCAN", "starting_structure": "a calculated one from the Alexandria database"}, "values": {"gap_slope_with_pressure_meV_per_GPa": 19.3, "gap_slope_with_log_volume_eV": -1.21, "least_direct_gap_slope_with_log_volume_eV": null, "hydrostatic_bulk_modulus_GPa": 62.8}, "ground_state": {"method": "r²SCAN", "program": "dft", "energy_above_hull_meV_per_atom": 0, "band_gap_eV": 4.5, "magnetic_order": "none"}, "notes_on_the_results": {"notes": ["With 2% less and more volume (steps of 0.02 in ln V), and the shape and atoms relaxed, the pressure changes by +1.32 and −1.20 GPa, which is a bulk modulus of 62.8 GPa.", "The r²SCAN gap changes by +23 meV when squeezed and by −25 meV when stretched, so dE/d ln V is −1.21 eV and dE/dP is 19.3 meV per GPa.", "The least direct gap is given no slope, since the cell folds the bands of a smaller one."]}, "run_times": {"this_property": ["r²SCAN relaxation in a fixed cell, 3 runs (20 atoms, 5×5×5 k-mesh): from 7 s (3 steps) to 13 s (1 step) on 16 vCPUs (Intel Xeon), summing to 32 s.", "r²SCAN single point with band energies, 3 runs (20 atoms, 3×3×3 k-mesh, bands at 8 k-points): 10 to 27 s each on 4 vCPUs (Intel Xeon), summing to 47 s.", "Together these used 12 vCPU-minutes."]}}